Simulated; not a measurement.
{"film": "amorphous InGaZnO₄ (cooled at 3 K/ps)", "defect": "one Cl in place of an O", "series": "Cl atoms in place of O in amorphous InGaZnO₄ (cooled at 3 K/ps), from site to site", "method": "Plane-wave PAW DFT in our DFT code, at the one k-point (¼, ¼, ¼) and at the film's own fixed lattice. r²SCAN found the structures, with the middle of a smooth cutoff at 330 eV in the searches and then at 540 eV. HSE06, DD-PBE0 and HISS are single points at those structures, at 510 eV. DD-PBE0 has 1/ε∞ = 0.275 of exact exchange, by the film's calculated ε∞, and HISS is a double range-separated hybrid. An even number of electrons was relaxed without spin, and then tested for a lower magnetic state in r²SCAN, but not in the hybrids. \"HSE06, relaxed\" is no single point, but has each structure converged again in HSE06. At each charge DFT relaxed starting structures about the site. Where a first round of those gave a form of the wanted sort, with an even number of electrons, a learned potential proposed more. The lowest form of that sort was taken, which needn't be the lowest in the cell. Where hops were searched, it then settled, step by step, into any lower minimum that it reaches with its charge kept, either over less than 0.2 eV or, if that minimum is no hop away, by a way no higher than its lowest hop. The film wasn't annealed about it. At +1 it's the ion Cl⁻ at the chosen O's site, or within 2.5 Å of it. At −1, r²SCAN searched for a form that traps two further electrons on metals, of which one lies within 4.2 Å of that site or of the ion. Where there is none, or the level (+1/−1) lies over the conduction edge, it's a shallow donor as far as this search shows, and any such trap is at most metastable. Its starts had the ion at or beside its site, so that form and level are for an ion that has had no time to diffuse away. Parting into a neutral vacancy and a distant ion is often lower, and is estimated apart, where both were calculated. That adds the vacancy's formation energy to that of the added ion that is its cell's lowest in r²SCAN, with no interaction or barrier. Charge 0 wasn't searched, since all three traps of one electron that we tested gave it to the band in a larger cell. A formation energy has the Fermi level at the same method's conduction edge, counts Cl from ½Cl₂ and O from ½O₂ at rest, and has Kumagai and Oba's correction for a charge's images. A level (q/q′) is the Fermi level at which those charges' lowest forms tie. Unless they say otherwise, levels are counted from the same method's conduction edge in the perfect cell, with its atoms at rest, so a positive one is in the band. The valence edge is that cell's highest filled level, and a level under it means that the holes would rather be in the band. Two charges' forms may lie at different places, and what is calculated from both then includes the energy of that move. The edges are from a 2×2×2 mesh through Γ. Electrons that spread over more than a quarter of the atoms are the band's, and give no value. Atoms' charges and spins, lengths and harmonic wavenumbers are r²SCAN's, the last with all but the defect's own atoms held. A free energy adds the ideal gases, those atoms' modes and an O₂'s spin states, less the chosen O's three modes for each O of the film that those atoms include or replace, and no other change in the film's vibrations or edges. To see whether the glass itself had relaxed, each of r²SCAN's forms was undone and relaxed, which can miss a gain. A form one hop away wasn't, and may include one. It's the end of a hop that was recorded, and others may end lower. In, Ga and Zn count as bonded to O, F or N within 2.65, 2.35 and 2.5 Å, and to Cl within 0.35 more. Two anions are bonded within 2.1 Å, or 2.3 with Cl. A metal's count of O leaves out an added O₂. Its bond to O is broken or made if it passes that length by 0.15 Å on both sides. Coordinates are in Å from the middle of the defect's anions, or from the O that has most of a lone hole, as are a form's distances to the chosen site and to other forms. The film's change leaves out any atom that is added or taken out, with its bonds.", "film's_making": "The film is modelled by 8 cubic, periodic and stoichiometric cells of 168 atoms, with no surface and no hydrogen of their own. A learned potential cooled each from a melt, at 3 K/ps from 1,900 to 700 K, at no pressure. r²SCAN relaxed the cells to zero pressure, though a cube keeps a shear stress of about 1 GPa, and aged them: it put a vacancy (neutral, and +2) or a proton at each O, or a hydride beside each metal atom, relaxed, undid that and relaxed again, and kept any form that was over 0.04 eV lower with no O–O or metal–metal bond. A wider search can still find lower ones. A sputtered or ALD film isn't made so, and its structure may differ.", "known_errors": "At 30 sites of ten such defects in three compositions, r²SCAN's search was repeated with up to twice the starts and other random shakes. Of their 55 forms, 51 kept their energy within 0.05 eV. The other four differed by 0.3 to 0.5 eV (20 to 35% of r²SCAN's mean gap), two each way, so a search can miss a lower form. The two that fell were among the five traps beside F or Cl, so the level (+1/−1) may well be too high, there by 0.15 eV. In cells four times as large, relaxed again in r²SCAN at the lower cutoff and with no new search, 55 formation energies moved by 0.13 eV, and 39 levels by 0.12 (root mean squares; both about 9% of that gap). Those of charged added O, of two holes and of two trapped electrons moved by up to 0.5. At the same structures, 16 r²SCAN levels differed in VASP by 0.04 eV, and 47 formation energies by 0.08 (root mean squares; 3 and 6% of that gap). At 15 sites this defect's formation energy at +1 was higher there, by 0.13 eV (9%) on average, for a reason that we haven't traced. From each method's conduction edge, 27 two-electron levels of added O, and of N, F or Cl in an O's place, lay on average 0.60 eV higher in r²SCAN than in the RPA with G₀W₀'s edge, and 0.42 higher in HSE06 (20 and 14% of G₀W₀'s gap). DD-PBE0's and HISS's differed from the RPA's by 2 and 4% of it (root mean squares).", "lab_check": "No energy or level of this defect in an amorphous film was compared with a measurement, so those and their trends with composition are unchecked. In crystals, the enthalpies of making ZnCl₂, GaCl₃ and InCl₃ from their metals' oxides and Cl₂, with O₂ given off, were compared with measured ones, at 298 K and with r²SCAN's harmonic modes. HSE06's were 0.06 eV off for each Cl (a root mean square; 25% of these small enthalpies), within our bar of 0.2 eV, r²SCAN's 28%, DD-PBE0's 24% and HISS's 9%. HSE06's changes between metals were off by 12% of the measured changes, within our bar of 50%. None has dispersion, which would lower these open crystals, so errors may cancel there. HSE06's gap of amorphous InGaZnO₄ is 21% under measured ones, and DD-PBE0's and HISS's are 8 to 9% over.", "cell": {"atoms": "In24 Ga24 Zn24 O96", "side_Å": 12.9, "film's_density_g/cm³": 5.88}, "site": "cell 6, site 88 (In2Zn2), an O that was chosen at random, apart from its cell's others", "that_O_in_the_perfect_film": {"its_metals_(and_how_many_O_each_has)": "Zn at 2.02 Å (4 O), In at 2.07 Å (6 O), Zn at 2.10 Å (5 O), In at 2.12 Å (5 O)", "Bader_charge_e": -1.27, "electron's_potential_energy_over_the_mean_at_O_eV": 0.22, "atoms_within_3.5_Å_of_it_xyz": "O 0.00 0.00 0.00; Zn -1.44 -1.08 0.91; In 1.15 0.68 -1.59; Zn 1.50 -1.24 0.78; In -0.64 1.85 0.83; O 0.03 -1.74 2.06; O -1.38 0.47 2.27; O 2.79 0.30 -0.15; O 1.01 2.70 -0.49; O -0.77 0.96 -2.71; O 1.51 -2.46 -0.77; O -2.50 1.79 -0.12; O -1.70 -1.96 -1.85; Ga -2.36 1.47 -1.90"}, "cell's_gap_eV": {"r²SCAN": 1.44, "HSE06": 2.57, "DD-PBE0": 3.51, "HISS": 3.5, "HSE06, relaxed": 2.64}, "calculated_static_permittivity_in_the_correction": 12.8, "charges": [{"charge": "+1", "starting_structures": "26, of which 1 went to another place or bonding", "it_is": "a chloride ion", "its_anions": [{"atom": "Cl", "its_metals_(and_how_many_O_each_has)": "Zn at 2.45 Å (3 O), In at 2.47 Å (5 O), Zn at 2.52 Å (4 O), In at 2.59 Å (4 O)", "Bader_charge_e": -0.64}], "from_the_chosen_site_Å": 0.34, "film's_change": {"furthest_move": "In by 1.21 Å", "move_over_0.5_Å": "1 In, 2 Zn and 2 O", "bonds_broken": "1 In–O and 1 Zn–O", "bonds_made": "1 In–O and 2 Zn–O"}, "atoms_within_3.5_Å_xyz": "Cl 0.00 0.00 0.00; Zn -1.43 -1.65 1.11; In 1.47 0.63 -1.88; Zn 1.85 -1.60 0.61; In -1.44 1.65 1.38; O 0.30 -1.99 1.90; O -1.58 -0.15 2.41; O -0.55 0.72 -2.79; O 2.95 0.04 -0.36; O -2.63 1.42 -0.28; O 1.71 2.59 -0.82; Ga -2.16 1.24 -2.02; O 1.68 -2.65 -1.00; O -1.53 -2.20 -2.00; Zn 0.01 -0.52 3.45", "its_own_atoms'_wavenumbers_cm⁻¹": [325, 232, 122], "formation_energy_eV": {"r²SCAN": 1.42, "HSE06": 1.7, "DD-PBE0": 2.08, "HISS": 2.08, "HSE06, relaxed": 1.74}, "of_which_the_images'_correction_in_r²SCAN_eV": 0.09, "to_add_for_a_free_energy_eV": {"against": "1 bar of Cl₂ and 0.2 bar of O₂"}}, {"charge": "−1", "starting_structures": "45, of which 32 shared their charge with a band, or had no bond to hold it", "it_is": "a chloride ion, with two electrons trapped near it", "its_anions": [{"atom": "Cl", "its_metals_(and_how_many_O_each_has)": "In at 2.47 Å (4 O), Ga at 2.57 Å (4 O)", "Bader_charge_e": -0.67}], "trapped_electrons": {"of_the_highest_filled_level": "In with 4 O has 32% (and gains 0.93 e), Zn with 4 O has 5% (and gains 0.11 e)", "closest_of_those_metals": "In–Zn at 2.81 Å, against 3.07 in the perfect film"}, "from_the_chosen_site_Å": 3.48, "film's_change": {"furthest_move": "O by 1.03 Å", "move_over_0.5_Å": "6 O, 1 In and 2 Zn", "bonds_broken": "2 In–O, 1 Ga–O and 4 Zn–O", "bonds_made": "2 In–O, 1 Ga–O and 7 Zn–O"}, "atoms_within_3.5_Å_xyz": "Cl 0.00 0.00 0.00; In -0.26 -1.34 2.05; Ga -1.20 -1.94 -1.19; O 1.05 1.53 -2.14; O -1.97 -0.38 -2.00; Ga 2.42 0.55 -1.43; O 2.90 -0.24 0.17; O -1.48 -2.44 0.60; O -1.65 2.42 0.33; Zn 2.38 0.95 1.69; O 1.00 0.09 2.92; Zn 0.13 3.16 -0.08; O 1.85 2.57 0.77; In 2.28 -2.47 -0.50; In -0.65 0.87 -3.28; O 0.20 -2.60 -2.30; In -2.99 1.45 -1.06", "its_own_atoms'_wavenumbers_cm⁻¹": [284, 217, 143], "trapped_electrons'_Kohn–Sham_level_from_the_conduction_edge_eV": {"r²SCAN": -0.01, "HSE06": -0.49, "DD-PBE0": -1.28, "HISS": -0.87, "HSE06, relaxed": -0.63}, "formation_energy_eV": {"r²SCAN": 3.21, "HSE06": 3.19, "DD-PBE0": 2.83, "HISS": 3.2, "HSE06, relaxed": 3.14}, "of_which_the_images'_correction_in_r²SCAN_eV": 0.12, "to_add_for_a_free_energy_eV": {"against": "1 bar of Cl₂ and 0.2 bar of O₂"}}], "between_the_charges'_forms_in_r²SCAN_Å": {"+1 and −1": 3.3}, "levels_from_the_conduction_edge_eV": {"(+1/−1)": {"r²SCAN": 0.9, "HSE06": 0.75, "DD-PBE0": 0.38, "HISS": 0.56, "HSE06, relaxed": 0.7}}, "stablest_of_these_charges_at_the_conduction_edge,_before_any_hop": {"r²SCAN": "+1", "HSE06": "+1", "DD-PBE0": "+1", "HISS": "+1", "HSE06, relaxed": "+1"}, "those_methods_agree_on_it": true, "formation_energy_of_this_site's_bare_vacancy,_before_any_settling_elsewhere,_by_charge_eV": {"+2": {"r²SCAN": 3.22, "HSE06": 3.48, "DD-PBE0": 4.33, "HISS": 4.56}, "0": {"r²SCAN": 3.24, "HSE06": 3.06, "DD-PBE0": 3.11, "HISS": 3.46, "HSE06, relaxed": 3.05}}, "energy_of_filling_it_from_½Cl₂,_with_electrons_at_the_conduction_edge_eV": {"from charge 0 to +1": {"r²SCAN": -1.82, "HSE06": -1.36, "DD-PBE0": -1.04, "HISS": -1.38, "HSE06, relaxed": -1.32}, "from charge +2 to +1": {"r²SCAN": -1.8, "HSE06": -1.78, "DD-PBE0": -2.26, "HISS": -2.48}}, "if_it_parts_into_that_vacancy_and_a_distant_ion": {"added_ions_compared_in_this_cell": 1, "formation_energy_of_the_lowest_at_−1_eV": {"r²SCAN": -0.78, "HSE06": -0.63, "DD-PBE0": -1.07, "HISS": -1.11, "HSE06, relaxed": -0.67}, "its_sum_with_the_neutral_vacancy's_eV": {"r²SCAN": 2.46, "HSE06": 2.42, "DD-PBE0": 2.04, "HISS": 2.35, "HSE06, relaxed": 2.39}, "that_sum_over_the_searched_form_at_−1_eV": {"r²SCAN": -0.75, "HSE06": -0.77, "DD-PBE0": -0.79, "HISS": -0.85, "HSE06, relaxed": -0.75}, "level_(+1/−1)_with_that_sum,_from_the_conduction_edge_eV": {"r²SCAN": 0.52, "HSE06": 0.36, "DD-PBE0": -0.02, "HISS": 0.14, "HSE06, relaxed": 0.33}}, "notes": ["At charge −1 the ion lies 3.5 Å from its site, so that form may be better seen as an added ion near a neutral vacancy.", "At charge +1, the film doesn't go back once the defect is undone, but in r²SCAN stays 0.18 eV over where it began.", "At charge −1, in r²SCAN, the highest filled level lies over the conduction edge or within 0.3 eV of it, so in a larger cell the band may take its electrons.", "At charge −1, the film doesn't go back once the defect is undone, but in r²SCAN stays 0.18 eV over where it began.", "In r²SCAN, HSE06, DD-PBE0, HISS and relaxed HSE06 it's a shallow donor here, unless the ion can leave its site behind, and this form at −1 is at most metastable."], "note_on_the_runs": "A run of rough relaxations has up to four, with the time of all and the steps of the longest.", "run_times": ["rough r²SCAN relaxations of a search, in our DFT code, 35 runs (168 atoms): 110 to 3,497 s each on 4 vCPUs (AMD EPYC, Intel Xeon).", "relaxations with a learned potential, and not DFT (168 atoms): 9 s on one shared H100.", "r²SCAN relaxation and single point, in our DFT code, 5 runs (168 atoms): 157 to 726 s each on 8 vCPUs (AMD EPYC, Intel Xeon).", "single points in HSE06, DD-PBE0, HISS, with the search for lower states, in our DFT code, 2 runs (168 atoms): 64 s each on one H100.", "HSE06 relaxation and single point, in our DFT code, 2 runs (168 atoms): 26 to 29 s each on one H100.", "r²SCAN force constants by finite differences, in our DFT code, 3 runs (168 atoms): 182 to 287 s each on 8 vCPUs (AMD EPYC, Intel Xeon).", "the molecule Cl₂ in each method, with its modes, in our DFT code (2 atoms): 314 s on 8 vCPUs (Intel Xeon).", "the molecule O₂ in each method, in our DFT code (2 atoms): 256 s on 8 vCPUs (AMD EPYC).", "rough r²SCAN relaxations of a search, in our DFT code (168 atoms): 52 s on 8 vCPUs (AMD EPYC).", "single points in HSE06, DD-PBE0, HISS, with the search for lower states, in our DFT code (168 atoms): 43 s on one H200.", "HSE06 relaxation and single point, in our DFT code (168 atoms): 27 s on one H200.", "single points in r²SCAN, HSE06, DD-PBE0, HISS, with the search for lower states, in our DFT code (168 atoms): 142 s on one H200.", "single points in HSE06, with the search for lower states, in our DFT code (168 atoms): 34 s on one H200."]}